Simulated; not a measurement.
{"formula": "Ir5ZnGa4", "space_group": "P4/mmm", "property": "plasma frequency and Fermi velocity", "method": {"name": "r²SCAN", "program": "The DFT code and BoltzTraP2 26.3.1", "known_error": "In our tests on 28 metals, its plasma frequencies missed the measured ones by 13% in the median and were mostly too high, most of all in the magnets Fe and FeSn, at 1.7 and 2.6 times the measured."}, "notes": ["BoltzTraP2 interpolated the bands from 387 irreducible k-points. The sums over the Fermi surface are at 300 K, without spin–orbit coupling. The plasma frequency is Drude's, unscreened. All electrons are taken to have one mean free path λ, which isn't calculated. Correlations that make electrons heavier are left out."], "values": {"plasma_frequency_eV": 4.81, "rms_fermi_velocity_1e5_m_per_s": 9.13, "resistivity_times_mean_free_path_1e-16_ohm_m2": 21.0, "lowest_plasma_frequency_eV": 4.51, "highest_plasma_frequency_eV": 4.96, "resistivity_times_mean_free_path_along_best_axis_1e-16_ohm_m2": 19.4, "resistivity_times_mean_free_path_along_worst_axis_1e-16_ohm_m2": 25.5}, "structure": {"cell": {"a": 3.02, "c": 15.078}, "sites": [["Ir", "1a", 0, 0, 0], ["Ir", "2g", 0, 0, 0.1996], ["Ir", "2g", 0, 0, 0.3979], ["Zn", "1d", 0.5, 0.5, 0.5], ["Ga", "2h", 0.5, 0.5, 0.1011], ["Ga", "2h", 0.5, 0.5, 0.3042]], "relaxed_in": "r²SCAN", "starting_structure": "a calculated one from the Alexandria database"}, "ground_state": {"method": "r²SCAN", "program": "dft", "energy_above_hull_meV_per_atom": 13, "magnetic_order": "none"}, "notes_on_the_results": {"notes": ["The plasma frequency is 4.96 eV in the ab plane and 4.51 along c, with a root mean square of 4.81. On their own k-mesh, these sums have 0.15 states per eV and atom at the Fermi level.", "The resistivity times λ is 19.4 × 10⁻¹⁶ Ω m² in the ab plane and 25.5 along c, with a harmonic mean of 21.0."]}, "run_times": {"this_property": ["r²SCAN single point with band energies (10 atoms, 324 k-points, bands at 70 k-points): 18 s on 4 vCPUs (AMD EPYC).", "r²SCAN single point with band energies, 4 runs (10 atoms, 324 k-points): from 9 s (bands at 144 k-points) to 18 s (bands at 320 k-points) on 16 vCPUs (AMD EPYC), summing to 58 s.", "BoltzTraP2, band interpolation and Boltzmann transport, 3 runs (10 atoms): from 14 s (11 bands, 144 irreducible k-points) to 18 s (12 bands, 387 irreducible k-points) on 4 vCPUs, summing to 47 s.", "Together these used 20 vCPU-minutes."]}}